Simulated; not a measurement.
{"formula": "K2AgVS4", "space_group": "Fddd", "property": "relaxed structure and ground state", "method": {"name": "rVV10", "program": "VASP 6.6.1", "in_general": "The crystal is relaxed with density functional theory in VASP, a plane-wave PAW code, using rVV10, a nonlocal van der Waals functional, with spin. DFT starts from a learned potential's guess (PET-MAD or PET-OMat) where that lies near the starting structure, and from the starting structure too where the guess goes far. A few collinear magnetic orders are tried wherever a moment survives, and the relaxation keeps the starting symmetry unless such an order lowers it. All this is at 0 K, for perfectly ordered crystals, without zero-point energy, spin–orbit coupling or a Hubbard U. VASP gives the energies, forces and stresses, and our own optimiser moves the atoms and the cell, with the stress corrected for the finite cutoff."}, "values": {"volume_Å3_per_atom": 25.66, "density_g_per_cm3": 2.95, "formation_energy_eV_per_atom": -1.007, "band_gap_eV": 1.24, "least_direct_gap_eV": 1.34, "magnetic_order": "none"}, "structure": {"origin_choice": 2, "cell": {"a": 5.842, "b": 12.836, "c": 21.898}, "sites": [["K", "16g", 0.125, 0.125, 0.4428], ["Ag", "8a", 0.125, 0.125, 0.125], ["V", "8b", 0.125, 0.125, 0.625], ["S", "32h", 0.0771, 0.2719, 0.9342]], "relaxed_in": "rVV10", "starting_structure": "a measured one from the Crystallography Open Database", "before_relaxation": {"space_group": "Fddd", "origin_choice": 2, "cell": {"a": 5.807, "b": 12.939, "c": 22.296}, "sites": [["K", "16g", 0.125, 0.125, 0.4442], ["Ag", "8a", 0.125, 0.125, 0.125], ["V", "8b", 0.125, 0.125, 0.625], ["S", "32h", 0.0781, 0.2739, 0.9324]]}}, "measured": ["Measured at an unlisted temperature: a = 5.807 Å, b = 12.939 Å and c = 22.296 Å (Bensch and Dürichen, Chemische Berichte, 1996; COD 1509426). The relaxed volume is 2.0% smaller. In the measured cell, the relaxed fractional coordinates put every atom within 0.05 Å of its measured place."], "notes_on_the_results": {"notes": ["Relaxed K₂AgVS₄: space group Fddd, 16 atoms in the primitive cell, 25.66 Å³ per atom, 2.95 g/cm³", "Neighbours: K has 8 S at 3.22 to 3.72 Å. Ag has 4 S at 2.54 Å and 2 V at 2.92 Å [AgS₄ tetrahedron, angles 94 to 119°]. V has 4 S at 2.20 Å and 2 Ag at 2.92 Å [VS₄ tetrahedron, angles 106 to 115°]. S has 1 V at 2.20 Å, 1 Ag at 2.54 Å (V–S–Ag 76°) and 4 K at 3.22 to 3.72 Å. The shortest K–Ag distance is 3.83 Å and K–V 3.83 Å.", "Formation energy: −1.007 eV per atom, from bcc K (space group Im-3m), fcc Ag (space group Fm-3m), bcc V (space group Im-3m) and orthorhombic S₈ (space group Fddd).", "Magnetism: no moments survive from a start with parallel spins.", "Band gap (rVV10): 1.24 eV, indirect, from a point near k = (0.49, 0, 0) to Γ. The least direct gap is 1.34 eV, at a point near k = (0.49, 0, 0). Here k is in the reciprocal axes of the conventional cell."]}, "run_times": {"this_calculation": ["VASP, rVV10 single point, 2 runs (16 atoms): 39 s (15 k-points, spin-polarised, light settings) and 1.9 min (75 k-points) on 32 vCPUs (AMD EPYC).", "The learned potential PET-OMat, finite-difference Hessian to precondition DFT's relaxation (16 atoms): 8 s on 4 vCPUs (AMD EPYC).", "VASP, rVV10 relaxation (16 atoms, 15 k-points, 5 steps): 3.8 min on 32 vCPUs (AMD EPYC).", "VASP, rVV10 single point with band energies (16 atoms, 32 k-points, bands at 91 k-points): 5.3 min on 32 vCPUs (Intel Xeon).", "Together these used 6.2 vCPU-hours."]}}